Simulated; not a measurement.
{"formula": "Cu(IO3)2", "space_group": "P2_1/m", "property": "surface energy and band edges", "of": {"face": "(0 0 1)", "termination": "2 O, with I at 0.49 Å beneath it as cut"}, "method": {"name": "r²SCAN+rVV10 on a slab, with HSE06 for the band edges that are marked so", "program": "dft", "known_error": "Magnets with a gap are untested, and on ten faces of other crystals ionisation energies were on average 0.8 eV too low in r²SCAN and 0.4 eV off in HSE06, and up to 1.7 and 1.1 too low."}, "notes": ["The slab was started in the crystal's magnetic order, and no other was tried at the face.", "Layers, chains or molecules can stay where the learned potential left them, with forces under the limit, so the outer atoms' moves are unsure.", "The moments are sizes, for each element's outermost atoms, however deep those lie. Each is within a sphere whose radius is about 0.4 of its atom's shortest bond, so a change in that bond at the face changes the value by that alone.", "The cut breaks no bond between nearest neighbours.", "The slab's atoms weren't shaken in DFT, so any distortion that orders the orbitals at the face may have been missed. In our tests with a U on six faces whose ions have a choice of orbitals, shaking lowered two surface energies, by 12 and 23%.", "The slab is bare and stoichiometric. A learned potential (PET-OMat) chose its cut and starting positions, from which r²SCAN+rVV10 relaxed it, with its middle held. A reconstruction may have been missed.", "The values leave out spin–orbit coupling.", "The remaining notes are on the crystal's structure and ground state.", "Without a U, the gap in r²SCAN+rVV10 of a compound with moments on an open d shell can be several times too narrow.", "r²SCAN+rVV10 can choose the wrong magnetic order, or give one to a crystal that really has none."], "caution": "The crystal's structure or ground state is in some doubt; see the notes after the results.", "values": {"surface_energy_J_per_m2": 0.32, "cleavage_energy_meV_per_A2": 40.3, "ionisation_energy_eV": 5.88, "electron_affinity_eV": 4.8, "ionisation_energy_hse06_eV": 7.28, "electron_affinity_hse06_eV": 3.83, "gap_at_face_eV": 1.08, "tensile_surface_stress_averaged_over_directions_N_per_m": 0.1, "outer_atoms_move_out_from_slab_middle_A": {"O": 0.0}, "moment_within_spheres_of_topmost_atoms_μB": {"Cu": 0.69}, "their_moment_within_spheres_in_the_crystal_μB": {"Cu": 0.69}}, "structure": {"cell": {"a": 4.943, "b": 6.276, "c": 8.157, "beta": 91.91}, "sites": [["Cu", "2a", 0, 0, 0], ["I", "2e", 0.0271, 0.25, 0.6563], ["I", "2e", 0.4645, 0.25, 0.2639], ["O", "2e", 0.1378, 0.25, 0.8804], ["O", "2e", 0.6995, 0.25, 0.1023], ["O", "4f", 0.2393, 0.0309, 0.1913], ["O", "4f", 0.2478, 0.0349, 0.5956]], "relaxed_in": "r²SCAN+rVV10", "starting_structure": "a calculated one from the Materials Project", "slab": {"atoms": 54, "thickness_A": 24.5, "surface_cell": {"a": 4.94, "b": 6.28, "gamma": 90.0}}}, "ground_state": {"method": "r²SCAN+rVV10", "program": "dft", "energy_above_hull_meV_per_atom": 0, "magnetic_order": "ferromagnetic", "kind_of_order_is_decided_in_this_method": false}, "notes_on_the_results": {"notes": ["The remaining notes are on the crystal's structure and ground state.", "The magnetic order is undecided, since the lowest states are too close to rank with confidence.", "The gap depends on the order: in r²SCAN+rVV10 and on the same k-points, another state, with opposed spins and no net moment, has a gap that is 0.11 eV wider."]}, "run_times": {"this_property": ["The learned potential PET-OMat, first guess at the structure, which DFT may not use (18 atoms): 10 s on 4 vCPUs (AMD EPYC).", "The learned potential PET-OMat, screening and relaxations of candidate slabs, 4 runs: from 1.8 min (at most 96 atoms, 1 face) to 6.6 min (at most 96 atoms, 13 faces) on 16 vCPUs, summing to 16 min.", "r²SCAN+rVV10 relaxation in a fixed cell, 6 runs (spin-polarised, cell with vacuum): from 30 s (36 atoms, 12 k-points, 6 steps) to 6.7 min (144 atoms, 8 k-points, 7 steps) on 16 vCPUs, summing to 14 min.", "r²SCAN+rVV10 single point, 12 runs (spin-polarised): from 8 s (18 atoms, 60 k-points) to 5.8 min (144 atoms, 10 k-points, cell with vacuum) on 16 vCPUs, summing to 13 min.", "r²SCAN+rVV10 single point with band energies, 4 runs (spin-polarised): from 6 s (18 atoms, 36 k-points, bands at 1 k-point) to 16 min (144 atoms, 10 k-points, bands at 14 k-points, cell with vacuum) on 16 vCPUs, summing to 20 min.", "HSE06 single point with band energies (18 atoms, 36 k-points, bands at 3 k-points, spin-polarised): 48 s on 16 vCPUs (AMD EPYC).", "HSE06 single point, 3 runs (spin-polarised, cell with vacuum): from 88 s (36 atoms, 6 k-points) to 12 min (90 atoms, 3 k-points) on 16 vCPUs (AMD EPYC), summing to 15 min.", "Together these used 21 vCPU-hours.", "These runs were for 3 cuts of its faces together."]}}